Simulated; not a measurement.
{"material": "amorphous Si₇₈Al₂₂ oxynitride with 60% N", "nominal_atomic_percent": {"Al": 8.97, "N": 35.55, "O": 23.7, "Si": 31.79}, "how_its_cells_were_made": "The learned potential PET-MAD-S 1.6 cooled 6 melts of about 98 atoms (starting temperature 3800 to 4400 K) at 84 to 96 K/ps, with its pressure corrected to DFT's, to 45% of their starting temperature, and then to 300 K in a few ps. VASP, in r²SCAN+rVV10 without spin, then relaxed each glass's atoms and volume at 0 K. Springs kept the hot anions from pairing. So fast a quench leaves more disorder than a real glass has, and the composition may really crystallise or unmix.", "cell": "Number 1 of 6. One cell's values scatter about the glass's.", "atoms_in_the_cell": {"Al": 9, "N": 35, "O": 23, "Si": 31}, "structure": {"method": "A learned potential's quench, last relaxed in r²SCAN+rVV10 by our DFT code.", "cubic_cell_side_angstrom": 10.603, "positions_angstrom": {"Al": [[1.97, 9.55, 6.47], [6.48, 9.65, 9.59], [8.42, 1.62, 3.24], [6.44, 5.89, 5.52], [6.3, 6.69, 0.22], [1.74, 2.09, 6.67], [2.9, 2.46, 0.28], [10.05, 8.61, 9.31], [9.88, 4.74, 8.89]], "N": [[6.42, 8.41, 2.97], [7.27, 10.51, 0.41], [8.9, 8.44, 7.86], [4.68, 9.5, 9.81], [2.41, 9.89, 8.17], [10.41, 7.58, 0.15], [8.8, 8.21, 3.62], [7.89, 6.63, 1.25], [10.16, 4.76, 0.24], [3.49, 7.81, 3.12], [2.41, 8.95, 0.96], [4.83, 9.97, 4.44], [4.73, 10.51, 1.73], [1.51, 0.53, 5.77], [8.95, 2.14, 1.49], [8.77, 6.1, 9.23], [7.32, 0.19, 3.12], [7.32, 9.67, 5.67], [4.8, 9.25, 6.99], [4.85, 2.16, 3.5], [5.0, 7.04, 5.15], [5.32, 3.58, 8.25], [7.36, 5.87, 3.96], [5.71, 1.51, 6.04], [2.52, 7.84, 6.18], [2.64, 0.77, 10.41], [5.41, 4.29, 5.33], [6.88, 6.14, 7.27], [0.82, 8.41, 2.78], [5.99, 5.26, 9.83], [1.99, 6.21, 1.3], [0.91, 1.73, 8.35], [2.57, 5.17, 5.17], [7.49, 2.95, 4.11], [4.13, 4.94, 2.85]], "O": [[9.06, 4.65, 5.49], [2.63, 10.57, 3.26], [9.36, 3.26, 7.81], [9.71, 0.95, 4.21], [2.9, 2.44, 2.01], [8.99, 1.34, 9.47], [4.34, 6.4, 7.73], [4.82, 6.9, 1.07], [0.49, 2.98, 5.83], [7.11, 10.42, 8.15], [4.56, 1.03, 8.31], [3.32, 2.7, 6.69], [6.85, 7.87, 9.49], [0.82, 3.62, 1.95], [0.3, 6.79, 4.89], [2.14, 3.92, 10.3], [0.23, 5.17, 7.46], [9.27, 4.49, 2.81], [10.51, 9.26, 5.32], [9.42, 0.51, 6.92], [0.21, 10.08, 9.57], [6.98, 2.62, 10.33], [4.67, 3.21, 0.59]], "Si": [[1.17, 7.77, 1.14], [5.93, 2.72, 4.77], [4.21, 3.28, 2.33], [10.54, 0.32, 5.37], [4.2, 0.53, 3.28], [8.05, 1.47, 0.18], [9.83, 3.58, 1.61], [1.3, 4.71, 0.81], [1.78, 6.53, 5.46], [4.73, 2.28, 7.29], [4.2, 7.62, 6.62], [10.17, 4.08, 6.47], [6.42, 10.19, 1.85], [5.77, 3.61, 9.94], [9.86, 1.67, 8.2], [4.1, 5.12, 4.62], [5.68, 10.36, 5.89], [1.53, 0.34, 9.18], [3.61, 6.42, 2.0], [3.62, 10.06, 0.4], [2.38, 9.08, 2.68], [4.08, 10.06, 8.34], [4.91, 8.29, 3.9], [10.41, 8.14, 4.1], [5.58, 5.35, 8.17], [7.62, 9.4, 4.0], [9.22, 6.33, 0.24], [7.68, 7.1, 2.87], [8.26, 4.45, 4.07], [8.2, 9.84, 7.14], [7.82, 7.11, 8.3]]}}, "density": {"method": "The volume that VASP's r²SCAN+rVV10 gave after the learned potential's quench.", "known_error": "It was 4% from the measured density (root mean square) in 45 oxide glasses and dense films.", "g_per_cm3": 2.75}, "thermal_conductivity": {"method": "Calculated by the harmonic theory of Allen and Feldman, in r²SCAN+rVV10 without spin, by our plane-wave PAW DFT code. That relaxed the cell's atoms again at its volume, to 0.003 eV/Å, and found its force constants by perturbation theory, at 500 eV and Γ. They were interpolated to 4×4×4 wavevectors, with the long-ranged forces of the Born charges. A mode's diffusivity sums its couplings to the others by the heat flux, and we gave that sum's delta function a Gaussian's standard deviation of 1.7 meV, which is four spacings of the lower half of the modes. The modes have Bose–Einstein statistics, and the structure is frozen at every temperature. Anharmonicity, the long free paths of sound waves, any electrons' heat and a film's interfaces are left out.", "known_error": "It usually reads low, and it failed its check on films. For about 55 bulk oxide glasses at room temperature, it gave a median 0.8 of the measured value, and 0.65 to 1.1 for eight in ten. About a quarter of those were measured as diffusivities, which we multiplied by our own heat capacities. For 19 oxide and nitride films the median was 0.8 too, but that range was 0.5 to 1.6, and it predicted the changes between one laboratory's films no better than assuming none. In–Zn and In–Ga–Zn oxides read 0.45 to 0.75, and no oxide of Hf or Zr could be checked. Other temperatures are nearly unchecked, and the cold values can be much lower still, as Si₃N₄'s was at 100 K.", "at_300_k_w_per_m_k": 1.22, "along_x_y_and_z_at_300_k_w_per_m_k": [1.2, 1.2, 1.27], "by_temperature_w_per_m_k": {"100 K": 0.478, "150 K": 0.75, "200 K": 0.956, "250 K": 1.11, "300 K": 1.22, "400 K": 1.38, "500 K": 1.47, "600 K": 1.53}}, "dielectric_response": {"method": "Perturbation theory in r²SCAN+rVV10 by our DFT code, on a shifted 2×2×2 mesh, with the ions' part from the harmonic modes at Γ. One soft mode can dominate that part in a cell.", "known_error": "These weren't themselves checked against measurements. In 356 oxide cells both constants were a median 2% above those of a method in VASP, whose static constant erred by about 25% against measured oxides. That one was 1.6 to 1.8 times too high for five of nine films with much La or Zr, and only 0.4 to 0.6 of the four highest measured constants, those of Nb₂O₅, SrTa₂O₆, LaLuO₃ and a bismuth borate.", "electronic_dielectric_constant": 3.28, "static_dielectric_constant": 7.39, "mean_born_charges_e": {"Al": 2.68, "N": -2.27, "O": -1.89, "Si": 3.18}}, "run_times": ["r²SCAN+rVV10 relaxation, perturbation theory with a field and Allen–Feldman sums in our DFT code (98 atoms): 362 s on 16 vCPUs (AMD EPYC)."]}